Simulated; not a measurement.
{"step": "NH* → H* + N*", "face": "C49-TiSi₂(021)", "about": "Part of a network of reactions for the thermal atomic layer deposition of TiSi2 on itself. The slab was cut from the crystal at rev-vdW-DF2's lattice (a = 3.537, b = 13.585, c = 3.572 Å), and is 8.6 Å thick, with its lowest 56% of atoms held and Si outermost. In rev-vdW-DF2 it had the lowest surface energy, by only 0.1%, of 34 endings of 9 low-index faces that aren't polar, each in its smallest cell, at chemical potentials midway between those of the film's equilibria with its two neighbouring solids. In rev-vdW-DF2's tests of this slab with Cl, CO and an adatom, a finer k-mesh than the energies' moved an energy of adsorption by up to 0.010 eV (0.7%), a wider cell (where the site was the same) by 0.01 eV (0.8%), and more held layers by 0.04 eV (3.3%), where the percentages are of those energies' mean size. By rev-vdW-DF2's static energies this ending would take up more Si even at the film's Si-poor limit, so a lone fragment here binds to a face that would probably be partly covered. The solid TiSi2 of a cycle's reactions is the usual form, against which this one's static energy is -0.015 eV an atom in rev-vdW-DF2. The film is taken to be this form of the crystal, though it may grow in another, or be amorphous.", "method": "Plane-wave PAW DFT in our DFT code. rev-vdW-DF2 made the structures and vibrations, from starts that learned potentials proposed, and r²SCAN+rVV10, optB88-vdW and RPBE are single points on those structures. optB88-vdW is close kin to rev-vdW-DF2, so their agreement shows little, and RPBE has no dispersion, so it binds large fragments too weakly. A star marks what is adsorbed. Each fragment is alone in its cell on a clean face, where a film that grows is crowded and rough. Energies are electronic, with no zero-point energy unless they say so. The slab is Ti30Si60, with its lowest 50 atoms held, in a cell of 1.36 nm² by 22.5 Å, with a dipole correction. Its k-mesh is 2×2 shifted for structures and 3×3 for energies, which are extrapolated from a Gaussian smearing of 0.2 eV. Each energy had a search for lower electronic states. rev-vdW-DF2's also tested for a magnet, and the other methods have spin only where it found one. Wavenumbers are with the slab held still, so by the reduced mass the stretch of a bond to one of its atoms is too low, by up to about half where that atom is much the lighter. Reactants and products are each at their lowest found, and apart, from runs that aren't among those timed here. Atoms count as bonded within 1.22 times the sum of their covalent radii plus 0.1 Å, and hollows of different stacking aren't told apart.", "search": "The learned potential PET-MAD began 18 scans and 40 guesses with the bonds half made, and refined the lowest, which it also tried at 24 other places. Another learned potential climbed from 32 copies of the lowest tops. DFT tried 2 of the lowest paths, and a lower one may exist. Moves between sites and conformers are taken to be faster than the step. One calculator jumped between all these structures, which is the likely cause of any warning on its trajectory's energy.", "known_errors": ["Against 15 barriers of small molecules on Ru, Rh, Ir and NiAl, derived from measurements (three are those of functionals that match molecular beams, one of them RPBE), the mean absolute error was 0.41 eV (46% of the mean size) in rev-vdW-DF2, 0.50 (55%) in r²SCAN+rVV10, 0.35 (39%) in optB88-vdW and 0.16 (18%) in RPBE. On average rev-vdW-DF2 put the 7 from the gas 0.56 eV (77%) too low, the 5 splittings on the surface 0.29 eV (31%) too low and the 3 recombinations 0.28 eV (22%) too high. In rev-vdW-DF2, 29 differences between them of over 0.2 eV (0.87 on average) were 58% off, and 86% had the right sign. So rev-vdW-DF2 missed our pass mark (0.2 eV and 25%, with differences under 50% off and 85% right in sign). RPBE met it. Trends between faces are barely tested. No measured case had a halogen, a precursor or a large ligand, or was on Mo or a silicide.", "A random 162 steps were searched again on PET-MAD alone, about three times as hard and from another seed. In rev-vdW-DF2 its top was over 0.1 eV lower (about 14% of a typical barrier) in 24, and that much higher in 11. Only 10 of the lower ones were converged saddles that lead to the products, and those were at most 0.5 eV lower.", "As a test of the program alone, VASP made r²SCAN+rVV10 single points on the same structures for 1099 steps of smaller fragments without spin. Its barriers differed from our DFT code's by a mean 0.004 eV (0.6% of their mean size), and by at most 0.03."], "outcome": "The top is a saddle that was converged on DFT's forces, with a negative curvature along its mode. DFT relaxations from its two sides gave the structures before and after it. Those could stop at 0.05 eV/Å, so either may be a shelf and no true minimum.", "top_above_the_reactants_eV": {"rev-vdW-DF2": 1.33, "r²SCAN+rVV10": 1.42, "optB88-vdW": 1.36, "RPBE": 1.36, "range": "0.09 eV, 7% of their mean size (0.09 eV without RPBE)"}, "reaction_energy_eV": {"rev-vdW-DF2": -0.05, "r²SCAN+rVV10": -0.13, "optB88-vdW": -0.07, "RPBE": 0.02, "range": "0.15 eV, of values near zero (0.08 eV without RPBE)", "signs": "too near zero to tell"}, "rates": {"about": "By transition-state theory, at kT/h over the highest in free energy of the top and the two sides, with no tunnelling, diffusion or count of equivalent paths. Where two fragments meet, a constant is per site, and is to be multiplied by both coverages. The adsorbate's atoms vibrate harmonically on a rigid slab, with imaginary modes and those under 50 cm⁻¹ raised to that, which understates the entropy of what is loosely bound.", "°C": [200, 300, 400], "forward": {"rev-vdW-DF2_zero_point_change_to_the_top_eV": -0.17, "rev-vdW-DF2_prefactor_over_the_top_at_300_°C_per_s": "9.2e+12", "log10_rate_constant_per_s": {"rev-vdW-DF2": [0.6, 2.8, 4.3], "r²SCAN+rVV10": [-0.4, 2.0, 3.6], "optB88-vdW": [0.2, 2.5, 4.1], "RPBE": [0.3, 2.6, 4.2], "range": [1.0, 0.8, 0.7], "range_without_RPBE": [1.0, 0.8, 0.7]}}, "backward": {"rev-vdW-DF2_zero_point_change_to_the_top_eV": -0.05, "rev-vdW-DF2_prefactor_over_the_top_at_300_°C_per_s": "6.3e+12", "log10_rate_constant_per_s": {"rev-vdW-DF2": [-1.4, 1.1, 2.9], "r²SCAN+rVV10": [-3.2, -0.4, 1.6], "optB88-vdW": [-2.0, 0.6, 2.5], "RPBE": [-0.9, 1.5, 3.2], "range": [2.3, 1.9, 1.6], "range_without_RPBE": [1.8, 1.5, 1.3]}}}, "in_rev-vdW-DF2": {"apart": {"NH*": "N to 1 Si and 2 Ti", "H*": "H to 1 Si", "N*": "N to 2 Si and 2 Ti"}, "along_the_path": {"before": {"eV_against_the_top_on_the_structures_mesh": -1.32, "parting_N1–H2_Å": 1.02, "bonded": "N to 1 Si and 2 Ti"}, "top": {"eV_against_the_top_on_the_structures_mesh": 0.0, "parting_N1–H2_Å": 1.5, "bonded": "N to 1 Si and 2 Ti; H to 1 Si and 1 Ti"}, "after": {"eV_against_the_top_on_the_structures_mesh": -0.65, "parting_N1–H2_Å": 2.93, "bonded": "N to 1 Si and 2 Ti; H to 1 Si"}}, "at_the_top": {"bonds_to_the_slab_Å": {"N1–Si(s)": [1.76], "N1–Ti(s)": [2.03, 2.12], "H2–Si(s)": [1.85], "H2–Ti(s)": [1.95]}, "bader_charge_e": -1.66, "bader_charges_e": {"N1": -1.62, "H2": -0.04}, "work_function_eV": {"clean": 4.95, "with_it": 4.95}, "d_band_centre_of_the_bonded_atoms_when_clean_eV": 1.01, "largest_move_of_a_slab_atom_Å": 0.25, "wavenumbers_cm-1": "1308i 346 399 611 866 1194", "structure_Å": "N1 0.00 0.00 0.33; H2 -1.47 -0.29 0.45; Ti(s) -1.30 0.97 -1.03; Ti(s) 1.11 -1.16 -0.90; Si(s) 1.10 1.36 0.15; Si(s) -3.01 -0.95 -0.33"}}, "run_times": ["a search for a fragment's poses with the learned potential PET-MAD (92 atoms): 114 s on 16 vCPUs (AMD EPYC).", "a search for a step's saddles with the learned potential PET-MAD (92 atoms): 795 s on 16 vCPUs (Intel Xeon).", "rev-vdW-DF2 search for a saddle and its ends in our DFT code, with the learned potential PET-MAD choosing the steps (92 atoms): 889 s on 16 vCPUs (Intel Xeon).", "rev-vdW-DF2 relaxation of a slab in our DFT code (90 atoms): 52 s on 16 vCPUs (Intel Xeon).", "rev-vdW-DF2 single point on a slab in our DFT code, with a search for lower electronic states, 3 runs (90 to 92 atoms): 19 to 729 s each on 16 vCPUs (AMD EPYC, Intel Xeon).", "r²SCAN+rVV10 single point on a slab in our DFT code, with a search for lower electronic states, 2 runs (90 to 92 atoms): 239 to 262 s each on 16 vCPUs (Intel Xeon).", "optB88-vdW single point on a slab in our DFT code, with a search for lower electronic states, 2 runs (90 to 92 atoms): 35 to 46 s each on 16 vCPUs (AMD EPYC).", "RPBE single point on a slab in our DFT code, with a search for lower electronic states, 2 runs (90 to 92 atoms): 32 to 59 s each on 16 vCPUs (AMD EPYC, Intel Xeon).", "searches for saddles and their ends with a learned potential, and not DFT (92 atoms): 13 s on one shared H100.", "rev-vdW-DF2 force constants of an adsorbate by finite differences in our DFT code (92 atoms): 159 s on 16 vCPUs (AMD EPYC)."]}